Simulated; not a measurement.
{"formula": "Ti3Fe2Ru", "space_group": "P4/mmm", "property": "optical response and colour of a metal", "method": {"name": "r²SCAN", "program": "dft", "known_error": "In our tests on 21 metals, its reflectance near 633 nm missed the measured one by 4 percentage points in the median, but by 19 to 28 in copper, TiN and AuAl₂, and in an earlier test by 38 in VN."}, "notes": ["The spectrum is that of independent particles, without local fields or spin–orbit coupling. The free electrons' damping isn't calculated, but taken as 0.1 eV. The transitions between bands are smeared by 0.1 eV, and their lifetimes, which would smooth peaks and dips, are left out.", "A reflectance is a flat surface's at normal incidence, and the colour is that of its mirror reflection in daylight. They and ε are means over polarisations. The film is free-standing and has that mean ε, and the sunlight is AM1.5G. The sphere is far smaller than the wavelength, and a value for a range is a mean over photon energy.", "These are the figures of the magnetic order that is given, and can change much with that order. The plasma energy and colour can be far off if the moments are false.", "The lowest plasmon is taken as the first energy at which ε₁ rises through zero with an ε₂ under 2, or under 5 if that zero is sharp. The strongest peak of energy loss can lie far higher. Over 8 eV ε₁ often grazes zero, so the plasmon can be many eV wide, and another zero could have counted. Its energy hasn't been tested against measurement.", "The remaining notes are on the crystal's structure and ground state.", "r²SCAN puts the magnetic metals Cr, Fe and Co too low in energy beside many of their compounds, so one that has been made can seem unstable, most of all where that element is among its competing phases.", "r²SCAN can give a metal moments that are too large, or that the real one lacks, and can choose the wrong order."], "caution": "The crystal's structure or ground state is in some doubt; see the notes after the results.", "structure": {"cell": {"a": 3.005, "c": 8.941}, "sites": [["Ti", "1a", 0, 0, 0], ["Ti", "2g", 0, 0, 0.3263], ["Fe", "2h", 0.5, 0.5, 0.164], ["Ru", "1d", 0.5, 0.5, 0.5]], "relaxed_in": "r²SCAN", "starting_structure": "a calculated one from the Alexandria database"}, "values": {"unscreened_plasma_energy_of_free_electrons_eV": 3.27, "least_unscreened_plasma_energy_over_polarisations_eV": 1.78, "polarisation_of_plasmon_and_onset": "across c", "lowest_plasmon_eV": 10.76, "interband_onset_eV": null, "reflectance_percent": {"450 nm": 56, "550 nm": 57, "633 nm": 56, "650 nm": 55}, "permittivity_at_633_nm": {"ε1": 16, "ε2": 31}, "interband_ε2": {"0.5 eV": 53, "0.75 eV": 28, "1 eV": 28, "1.25 eV": 26, "1.5 eV": 29, "2 eV": 32, "3 eV": 29, "5 eV": 13}, "colour_CIELAB": {"L*": 80, "a*": 1, "b*": 0, "C*": 1}, "sunlight_absorbed_by_an_opaque_piece_percent": 43, "daylight_through_a_10_nm_film_percent": 13, "width_of_hyperbolic_range_eV": 0.0, "absorption_of_a_small_sphere_in_water_um2_per_um3": {"400 to 700 nm": 7.6, "700 to 1350 nm": 3.5}, "mean_interband_ε2_from_800_to_2500_nm": 30}, "ground_state": {"method": "r²SCAN", "program": "dft", "energy_above_hull_meV_per_atom": 15, "magnetic_order": "antiferromagnetic", "kind_of_order_is_decided_in_this_method": false}, "notes_on_the_results": {"notes": ["The free electrons' plasma energy is 3.27 eV (3.8 across c and 1.8 along c). The plasmon is given for light polarised across c, where the crystal conducts best. That polarisation's ε₁ first rises through zero at 0.84 eV, but with an ε₂ of 28 that is too damped to count as a plasmon. The lowest zero that is sharp, or has little loss, is the plasmon at 10.76 eV.", "For light polarised across c, the ε₂ of the transitions between bands is already over 1 at 0.3 eV, the lowest energy that is looked at, so no onset is given. A clear window, in which it stays under 1 just above the plasmon, is looked for only where the plasmon lies under 5 eV.", "At 633 nm, depending on the polarisation, it reflects 55% across c and 59% along c, a contrast of 5 points by the unrounded values.", "The absorption of a small sphere of it in water has no strong, clear peak between 0.5 and 5 eV, but rises to 31 μm² per μm³ by 5 eV. The sphere's plasmon needs ε₁ near −3.5 and a small ε₂.", "From 0.3 eV, the lowest energy that is looked at, to 0.83 eV, ε₁ is negative for one polarisation and positive for another, and that is the widest of several such stretches. But to count as hyperbolic it has to be larger in size than ε₂ in both, and no such range is 0.05 eV wide. Within that stretch it comes nearest at 0.69 eV, where ε is −15 + 33i across c and 16 + 36i along c.", "The remaining notes are on the crystal's structure and ground state.", "The magnetic order is undecided, since the lowest states are too close to rank with confidence."]}, "run_times": {"this_property": ["r²SCAN single point with independent-particle optics (12 atoms, 512 k-points, 128-point k-mesh for the optics, 197 bands, k·p interpolation between the k-points, spin-polarised): 87 s on 16 vCPUs (AMD EPYC)."]}}